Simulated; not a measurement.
{"material": "amorphous SiO₂/largely crystalline HfO₂ with an oxide layer of 75% W and 25% Rb", "family": "dipole layers between amorphous silica and largely crystalline hafnia", "design": {"dopant": "W", "codopant": "Rb", "share": 25}, "added_cations_1e14_per_cm2": {"Rb": 1.81, "W": 5.44}, "method": "Learned potentials made this structure. NEP89 quenched the two films, and PET-MAD relaxed them, and then, with every mass set to 25 u, melted the middle of the stack at 5000 K, held it at 3200 K for 4.5 ps, cooled it to 1400 K in 9 ps and then to 100 K, and relaxed it. r²SCAN at 500 eV (PAW, Γ point, dipole correction) then relaxed it for up to 12 steps, towards 0.12 eV/Å. Atoms tagged 0 stayed where the potentials put them, and those tagged 2 moved as one body. The undoped stacks' and crystalline oxides' values were calculated beforehand in the DFT code, with the same PAW files. A threshold shift is the vacuum step of a blank, which is the same stack with a layer of HfO₂, less this stack's.", "check_against_measurements": "This method missed its check: for six elements, differences between mean shifts were 0.32 V off, where 0.25 was allowed and predicting no change gives 0.44. That supports a large change's direction, and not its size. The other quantities are unchecked. No measured shift was compared for Rb. No measured shift was compared for W.", "limits": "There is no silicon channel, gate metal or fixed charge, and the layer was put at the interface by hand. The potentials have no explicit long-range electrostatics. PET-MAD's energies favour large dipoles more than r²SCAN's do, so it probably exaggerates differences between layers. The slab's free faces can set its gap. The melt's height is fixed by an assumed volume for each oxide, which the added thickness mostly repeats.", "note": "This is one small glass. Its step scatters from glass to glass by 0.6 to 1.2 V, depending on the layer, so only the mean of many is a prediction. A state's shares are as the DFT code divides it among the atoms, and another division would give other shares.", "zero_of_the_shifts": "The blank only adds HfO₂ to HfO₂, which should shift nothing, yet its vacuum step lies 0.26 ± 0.05 V from that of the stack with no layer, for an unknown cause. So the zero of these shifts is unsure by about that much, and those from the blank were mostly more negative than the measured ones.", "threshold_shift_of_all_cells_V": {"mean": -0.943, "standard_error": 0.091, "cells": 125, "mean_from_the_stack_with_no_layer": -0.665}, "r2SCAN": {"vacuum_step_hafnia_less_silica_eV": -1.167, "slab_gap_eV": 1.964, "highest_filled_state_shares": {"O": 0.95, "Si": 0.05, "Hf": 0.0, "W": 0.0, "Rb": 0.01}, "lowest_empty_state_shares": {"O": 0.39, "Si": 0.0, "Hf": 0.06, "W": 0.54, "Rb": 0.0}, "threshold_shift_V": -0.687, "largest_force_left_eV_per_angstrom": 0.093, "dopants": {"Rb": {"effective_coordination_number": 7.03, "oxygen_bond_angstrom": 3.029, "share_of_its_oxygens_on_Si": 0.59, "share_of_its_oxygens_on_Hf": 0.24}, "W": {"effective_coordination_number": 4.07, "oxygen_bond_angstrom": 1.809, "share_of_its_oxygens_on_Si": 0.08, "share_of_its_oxygens_on_Hf": 0.72}}, "Si_O_Si_bridges": 46, "oxygens_on_one_Si": 4, "O_O_bonds": 0}, "structure_from_the_learned_potentials": {"cell_angstrom": [10.5, 10.5, 30.0], "elements": "O O O O O O O O O O Si O O Si O Si O Si Si Si O O Si O Si Si O O O O O O O O O Si Si Si Si O O O O Si Si Si Si O O O O O O Si O Si Si Si O Si Si O O O Si O O O O O O O Hf O O Hf O O O Hf Hf O Hf O Hf Hf Hf Hf O Hf O O Hf O O O Hf Hf Hf O O O O O O O O O O O O Hf Hf O Hf Hf O O O Hf O O Hf O O O O O Hf O O O O O O Hf O O Hf O O O O Hf O W O O O O O O O W O O O O Rb O W O O W O O W O Rb W O", "tags": "000000101001100110010111001110000001011111110011010100101011101010111111111211222211112211212122112222211112221211221211111121212122122122112222111111111111111111111111111", "positions_angstrom": [[5.554, 1.892, 6.056], [6.562, 4.452, 5.548], [10.26, 9.547, 7.493], [0.335, 1.472, 8.612], [4.855, 10.169, 7.42], [3.696, 0.195, 5.08], [9.448, 4.158, 12.165], [0.95, 10.071, 5.166], [0.79, 8.987, 12.258], [6.982, 8.707, 7.521], [5.445, 3.518, 6.35], [4.739, 7.374, 13.891], [4.932, 0.989, 11.05], [2.313, 3.588, 5.984], [0.058, 5.784, 7.759], [4.686, 6.554, 9.695], [2.75, 7.493, 12.254], [0.138, 5.9, 6.144], [1.889, 1.726, 8.215], [4.3, 7.879, 12.387], [4.656, 7.613, 8.325], [9.131, 7.041, 9.727], [1.237, 7.55, 11.609], [7.834, 4.083, 9.92], [2.177, 0.62, 5.54], [10.296, 10.442, 8.822], [6.884, 4.222, 12.56], [2.222, 0.766, 11.725], [7.958, 2.091, 11.403], [8.821, 9.131, 5.462], [3.919, 3.954, 5.892], [5.776, 3.847, 7.94], [0.394, 7.495, 5.794], [2.238, 0.575, 7.148], [6.264, 9.827, 5.28], [5.777, 10.144, 11.23], [7.304, 8.705, 5.908], [3.426, 1.552, 10.914], [10.446, 6.318, 9.31], [1.803, 4.54, 12.162], [8.852, 0.161, 9.58], [6.035, 5.735, 9.607], [5.038, 7.294, 11.099], [3.341, 4.592, 11.615], [7.601, 5.665, 5.99], [6.919, 4.729, 8.744], [8.554, 0.641, 11.108], [4.955, 9.336, 12.355], [7.612, 5.646, 7.612], [3.52, 5.499, 10.232], [9.173, 5.46, 5.543], [9.993, 0.611, 11.896], [2.057, 3.175, 7.531], [10.387, 9.056, 5.95], [0.862, 9.906, 9.91], [5.102, 0.3, 5.936], [5.65, 4.292, 13.676], [5.566, 8.991, 8.286], [1.242, 7.24, 10.019], [0.89, 10.387, 11.452], [8.02, 3.682, 11.501], [7.103, 7.134, 5.453], [6.061, 5.117, 15.058], [1.957, 2.213, 5.117], [0.298, 4.944, 11.688], [1.336, 4.87, 5.634], [5.851, 9.45, 9.784], [0.218, 6.476, 12.304], [3.664, 3.062, 11.329], [0.261, 4.882, 10.089], [2.955, 1.533, 9.387], [7.344, 10.21, 11.705], [2.963, 0.88, 20.777], [8.06, 1.239, 16.768], [4.978, 6.699, 16.886], [1.254, 7.236, 23.388], [5.755, 4.074, 18.302], [5.125, 2.876, 14.224], [8.254, 5.871, 24.864], [10.004, 4.572, 24.493], [4.756, 1.987, 23.391], [4.756, 5.868, 24.86], [10.013, 5.608, 20.85], [8.192, 1.304, 21.218], [0.966, 8.398, 19.636], [6.585, 5.373, 17.122], [6.502, 9.82, 24.49], [6.507, 4.575, 24.491], [0.912, 9.625, 17.936], [8.178, 8.015, 19.275], [6.502, 8.348, 23.098], [5.074, 1.412, 16.538], [1.253, 1.986, 23.392], [5.009, 9.358, 17.757], [1.253, 8.676, 24.913], [8.252, 0.618, 24.868], [1.623, 3.898, 16.045], [10.09, 0.659, 20.792], [10.002, 9.822, 24.491], [3.005, 3.097, 23.107], [10.004, 3.098, 23.105], [8.251, 8.677, 24.91], [4.757, 3.428, 24.917], [1.418, 9.975, 20.738], [2.726, 5.619, 15.399], [1.189, 1.841, 21.308], [3.16, 3.097, 19.864], [4.75, 0.618, 24.863], [10.004, 8.347, 23.101], [3.004, 8.349, 23.101], [6.714, 9.119, 20.11], [8.253, 7.236, 23.386], [4.531, 2.486, 18.296], [8.241, 7.012, 21.186], [4.753, 7.236, 23.386], [3.005, 4.572, 24.493], [2.912, 8.324, 18.982], [1.255, 5.867, 24.861], [6.411, 9.918, 15.429], [6.58, 5.505, 20.845], [0.94, 7.169, 21.244], [3.252, 0.839, 18.759], [4.813, 8.205, 19.728], [8.313, 4.528, 20.612], [8.255, 3.429, 24.918], [1.234, 4.541, 21.12], [10.001, 5.819, 22.905], [10.355, 5.066, 15.427], [8.254, 1.985, 23.393], [5.045, 7.071, 21.284], [1.253, 3.425, 24.921], [2.996, 0.57, 22.906], [4.806, 1.753, 21.284], [3.004, 5.821, 22.907], [10.0, 0.569, 22.908], [2.76, 9.846, 17.5], [4.754, 8.676, 24.914], [6.501, 0.57, 22.907], [6.326, 0.496, 20.765], [2.573, 0.657, 16.015], [1.251, 0.617, 24.865], [6.506, 5.82, 22.903], [6.507, 3.098, 23.104], [3.002, 9.823, 24.491], [3.25, 3.271, 16.95], [3.076, 4.644, 20.842], [0.117, 2.412, 16.381], [6.529, 6.617, 19.046], [4.408, 4.998, 12.807], [4.422, 9.838, 20.76], [9.755, 1.868, 19.052], [2.367, 2.822, 14.491], [9.96, 6.793, 19.063], [3.918, 6.918, 15.478], [3.231, 5.826, 19.618], [6.162, 1.163, 18.814], [8.371, 4.003, 17.375], [9.545, 9.35, 19.995], [7.859, 7.235, 11.954], [4.868, 4.465, 21.313], [10.089, 6.008, 16.939], [7.75, 9.296, 17.698], [0.737, 4.817, 17.786], [6.398, 10.357, 17.084], [0.433, 7.438, 16.522], [8.281, 6.552, 17.036], [3.767, 1.723, 15.019], [3.935, 0.542, 13.827], [10.314, 9.957, 15.232], [9.188, 2.405, 17.457], [3.021, 8.351, 15.89]]}, "structure_after_r2SCAN": {"cell_angstrom": [10.5, 10.5, 30.0], "elements": "O O O O O O O O O O Si O O Si O Si O Si Si Si O O Si O Si Si O O O O O O O O O Si Si Si Si O O O O Si Si Si Si O O O O O O Si O Si Si Si O Si Si O O O Si O O O O O O O Hf O O Hf O O O Hf Hf O Hf O Hf Hf Hf Hf O Hf O O Hf O O O Hf Hf Hf O O O O O O O O O O O O Hf Hf O Hf Hf O O O Hf O O Hf O O O O O Hf O O O O O O Hf O O Hf O O O O Hf O W O O O O O O O W O O O O Rb O W O O W O O W O Rb W O", "tags": "000000101001100110010111001110000001011111110011010100101011101010111111111211222211112211212122112222211112221211221211111121212122122122112222111111111111111111111111111", "positions_angstrom": [[5.554, 1.892, 6.056], [6.562, 4.452, 5.548], [10.26, 9.547, 7.493], [0.335, 1.472, 8.612], [4.855, 10.169, 7.42], [3.696, 0.195, 5.08], [9.432, 4.167, 12.168], [0.95, 10.071, 5.166], [0.823, 9.009, 12.261], [6.982, 8.707, 7.521], [5.445, 3.518, 6.35], [4.899, 7.41, 13.752], [4.955, 1.037, 10.928], [2.313, 3.588, 5.984], [0.058, 5.784, 7.759], [4.677, 6.541, 9.638], [2.74, 7.468, 12.303], [0.138, 5.9, 6.144], [1.889, 1.726, 8.215], [4.286, 7.901, 12.321], [4.656, 7.613, 8.325], [9.221, 7.328, 9.581], [1.244, 7.561, 11.63], [7.849, 4.09, 9.902], [2.177, 0.62, 5.54], [10.296, 10.442, 8.822], [6.873, 4.315, 12.49], [2.194, 0.796, 11.681], [7.954, 2.112, 11.419], [8.821, 9.131, 5.462], [3.919, 3.954, 5.892], [5.776, 3.847, 7.94], [0.394, 7.495, 5.794], [2.238, 0.575, 7.148], [6.264, 9.827, 5.28], [5.76, 10.186, 11.184], [7.304, 8.705, 5.908], [3.426, 1.561, 10.896], [10.452, 6.432, 9.269], [1.76, 4.595, 12.025], [8.849, 0.192, 9.576], [6.051, 5.745, 9.612], [4.97, 7.312, 11.019], [3.297, 4.61, 11.499], [7.601, 5.665, 5.99], [6.919, 4.729, 8.744], [8.537, 0.659, 11.102], [4.85, 9.385, 12.234], [7.612, 5.646, 7.612], [3.508, 5.471, 10.101], [9.173, 5.46, 5.543], [9.972, 0.596, 11.891], [2.057, 3.175, 7.531], [10.387, 9.056, 5.95], [0.852, 9.891, 9.906], [5.102, 0.3, 5.936], [5.599, 4.4, 13.534], [5.566, 8.991, 8.286], [1.294, 7.231, 10.045], [0.88, 10.397, 11.437], [8.017, 3.704, 11.484], [7.103, 7.134, 5.453], [5.876, 5.319, 14.9], [1.957, 2.213, 5.117], [0.234, 5.004, 11.666], [1.336, 4.87, 5.634], [5.891, 9.448, 9.768], [0.172, 6.523, 12.305], [3.638, 3.074, 11.311], [0.075, 4.997, 10.08], [2.957, 1.542, 9.37], [7.316, 10.242, 11.701], [2.941, 0.833, 20.389], [8.047, 1.286, 16.385], [4.884, 6.638, 16.836], [1.228, 7.18, 22.989], [5.798, 4.068, 18.144], [5.172, 3.001, 14.148], [8.228, 5.815, 24.464], [9.978, 4.515, 24.093], [4.73, 1.931, 22.992], [4.73, 5.812, 24.461], [9.982, 5.573, 20.458], [8.182, 1.266, 20.838], [0.99, 8.35, 19.246], [6.586, 5.4, 16.947], [6.476, 9.764, 24.091], [6.481, 4.519, 24.092], [0.943, 9.601, 17.553], [8.202, 8.015, 18.907], [6.477, 8.292, 22.699], [5.094, 1.408, 16.256], [1.227, 1.93, 22.993], [5.051, 9.338, 17.363], [1.227, 8.62, 24.514], [8.226, 0.562, 24.468], [1.638, 3.899, 15.786], [10.074, 0.62, 20.405], [9.976, 9.766, 24.092], [2.979, 3.041, 22.707], [9.978, 3.042, 22.705], [8.225, 8.621, 24.511], [4.732, 3.372, 24.518], [1.413, 9.932, 20.34], [2.771, 5.574, 15.156], [1.162, 1.792, 20.908], [3.105, 3.032, 19.511], [4.725, 0.562, 24.464], [9.978, 8.291, 22.702], [2.978, 8.293, 22.702], [6.72, 9.085, 19.73], [8.228, 7.18, 22.986], [4.564, 2.451, 18.034], [8.242, 6.97, 20.794], [4.727, 7.18, 22.987], [2.979, 4.515, 24.094], [2.93, 8.287, 18.605], [1.229, 5.811, 24.462], [6.47, 9.974, 15.057], [6.53, 5.421, 20.459], [0.924, 7.126, 20.847], [3.291, 0.788, 18.382], [4.827, 8.178, 19.338], [8.288, 4.487, 20.231], [8.229, 3.372, 24.518], [1.185, 4.49, 20.773], [9.975, 5.763, 22.506], [10.384, 5.037, 15.099], [8.228, 1.929, 22.993], [5.026, 7.01, 20.868], [1.228, 3.369, 24.521], [2.971, 0.514, 22.507], [4.8, 1.716, 20.861], [2.978, 5.764, 22.507], [9.974, 0.513, 22.508], [2.787, 9.802, 17.112], [4.728, 8.62, 24.515], [6.475, 0.514, 22.507], [6.323, 0.45, 20.393], [2.594, 0.614, 15.624], [1.225, 0.561, 24.466], [6.48, 5.764, 22.504], [6.481, 3.042, 22.704], [2.977, 9.767, 24.092], [3.274, 3.217, 16.664], [3.023, 4.59, 20.484], [0.116, 2.41, 16.041], [6.577, 6.599, 18.694], [4.36, 5.068, 12.669], [4.427, 9.795, 20.376], [9.73, 1.839, 18.676], [2.373, 2.874, 14.211], [9.955, 6.774, 18.666], [4.031, 6.807, 15.277], [3.154, 5.747, 19.239], [6.205, 1.138, 18.458], [8.376, 4.041, 17.047], [9.564, 9.319, 19.6], [7.804, 7.296, 11.729], [4.812, 4.415, 20.97], [10.077, 6.002, 16.592], [7.791, 9.324, 17.328], [0.713, 4.805, 17.478], [6.423, 10.374, 16.722], [0.443, 7.415, 16.164], [8.272, 6.566, 16.649], [3.769, 1.793, 14.77], [4.059, 0.77, 13.464], [10.136, 9.894, 15.02], [9.181, 2.428, 17.1], [3.114, 8.258, 15.61]]}, "run_times": ["melt and quench of 2 cells with the learned potential PET-MAD, 64 runs (171 atoms): 2,789 to 5,677 s each on 4 vCPUs (AMD EPYC, Intel Xeon).", "r²SCAN relaxation, 128 runs (171 atoms): 146 to 1,477 s each on 16 vCPUs (AMD EPYC, Intel Xeon).", "HSE06 single point, 4 runs (171 atoms): 483 to 1,180 s each on 16 vCPUs (AMD EPYC, Intel Xeon)."]}